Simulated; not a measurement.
{"material": "MgS/In₀.₃₇₅Ga₀.₆₂₅As₀.₂₅P₀.₇₅ on GaAs(110)", "family": "junctions between semiconductors of different families", "design": {"substrate": "GaAs", "face": "110", "first": "MgS", "second": "In0.375Ga0.625As0.25P0.75"}, "junction": "MgS/In₀.₃₇₅Ga₀.₆₂₅As₀.₂₅P₀.₇₅ on GaAs(110)", "substrate": "GaAs", "face": "110", "method": "VASP. Each layer is strained to the substrate's lattice and relaxed in r²SCAN+rVV10. Its band edges are HSE06's, plus the shift that spin–orbit coupling gives the valence edge in r²SCAN. A superlattice of the two, relaxed in r²SCAN, lines them up. An alloy's conduction edge is the centre of its lowest unfolded valley. Its valence edge comes from the centre of its cell's three top levels, split again by the standard three-band formula, with its parents' calculated splitting under this strain and the cell's own strength of spin–orbit coupling.", "check_against_measurements": {"summary": "Against 14 measured junctions between families, the barrier for holes missed by 0.38 eV on average and by up to 0.75. Ten have germanium or its tin alloy as one side, six of them from one laboratory, and all ten steps came out too large in size. Only two join a III–V to a II–VI, and both came out about 0.2 eV too small. The other two, with silicon and copper chloride, came out 0.6 eV too small, and silicon-rich layers were left out of these rules after that was seen. Ten were measured on (001), where the offset depends on the interface's make-up, and all were calculated on (110). Barriers for electrons missed by 0.34 on average, their changes were no better than predicting none, and the gaps weren't scored.", "properties": {"barrier for holes": {"bar": "missed, with values 0.38 eV off on average against a bar of 0.34, though its error in a change is 0.17 where predicting no change has 0.49", "least_change_taken_as_resolved": "0.65 eV"}}, "failed": {"barrier for electrons": "an error in a change of 0.34 eV, against a bar of 0.17 and 0.33 for predicting no change"}}, "limits": "The atoms are at rest and the interfaces abrupt. Each layer is taken as coherent and uniform, whether or not it could be grown so. This method's gaps are mostly too small, by up to about 0.3 eV in cubic III–V compounds, 0.5 in cubic II–VI ones and 0.9 in ZnO, so it can close a narrow gap that is really open. Real interfaces between families mix and dope each other, which is left out. Against the centre of the top levels in cells of 256 atoms, in r²SCAN without spin–orbit coupling, an alloy's valence edge was mostly within 0.04 eV, but up to 0.12 too low in alloys of very unlike anions, whose highest, partly localised level lay up to 0.18 above it. The small cell also mixes the valleys, so the conduction edge can lie 0.3 eV above the cell's lowest level, and is then uncertain by about 0.1.", "definition": "A barrier is the step in energy that a carrier meets in passing from the first layer into the second, as the mean of the superlattice's two interfaces. For electrons it is the second layer's conduction edge less the first's, and for holes the first layer's valence edge less the second's.", "barriers_eV": {"HSE06": {"electrons": -0.523, "holes": -2.275}, "HSE06 with spin–orbit coupling": {"electrons": -0.523, "holes": -2.307}}, "alignment_as_calculated": "of type I, with both carriers in the second layer, though its smaller barrier is near enough to zero for the method's error to change the type", "first_layer": {"material": "MgS", "cell": "four atoms", "unstrained_a_by_Vegards_law_A": 5.647, "mean_strain_in_plane_percent": 0.07, "strain_along_growth_axis_percent": -0.15, "mean_tensile_stress_in_plane_GPa": -0.1, "mean_bond_lengths_A": {"Mg–S": 2.445}, "band_gap_eV": {"HSE06": 4.554, "HSE06 with spin–orbit coupling": 4.532}, "HSE06_valleys_above_conduction_edge_eV": {"Γ": [0.0], "X": [0.29, 0.29, 0.29], "Δ": [0.49, 0.49, 0.5], "L": [1.71, 1.71, 1.72, 1.72]}, "r2SCAN_splitting_of_top_two_valence_bands_eV": 0.009, "structure_before_relaxing": {"cell_A": [[3.996, 0.0, 0.0], [0.0, 5.651, 0.0], [0.0, 0.0, 3.991]], "symbols": ["Mg", "S", "Mg", "S"], "positions_A": [[0.0, 0.0, 0.998], [0.0, 1.413, 2.994], [1.998, 2.826, 2.994], [1.998, 4.238, 0.998]]}, "structure_after_relaxing": {"cell_A": [[3.996, 0.0, 0.0], [0.0, 5.651, 0.0], [0.0, 0.0, 3.987]], "symbols": ["Mg", "S", "Mg", "S"], "positions_A": [[-0.0, -0.001, 0.997], [0.0, 1.414, 2.99], [1.998, 2.824, 2.99], [1.998, 4.239, 0.997]]}}, "second_layer": {"material": "In0.375Ga0.625As0.25P0.75", "cell": "one special quasirandom structure of 32 atoms", "unstrained_a_by_Vegards_law_A": 5.656, "mean_strain_in_plane_percent": -0.09, "strain_along_growth_axis_percent": 0.02, "mean_tensile_stress_in_plane_GPa": -0.1, "mean_bond_lengths_A": {"Ga–As": 2.444, "Ga–P": 2.381, "In–As": 2.582, "In–P": 2.525}, "band_gap_eV": {"HSE06": 1.757, "HSE06 with spin–orbit coupling": 1.703}, "HSE06_valleys_above_conduction_edge_eV": {"Γ": [0.0], "L": [0.34, 0.33, 0.33, 0.31], "Δ": [0.45, 0.45, 0.34], "X": [0.44, 0.44, 0.35]}, "splitting_of_top_two_valence_bands_from_its_parents_under_this_strain_eV": 0.007, "small_cells_own_highest_level_above_the_valence_edge_eV": 0.03, "structure_before_relaxing": {"cell_A": [[7.992, 0.0, 0.0], [0.0, 11.302, 0.0], [0.0, 0.0, 8.003]], "symbols": ["In", "P", "Ga", "P", "In", "P", "Ga", "P", "In", "As", "Ga", "P", "Ga", "As", "In", "P", "In", "P", "Ga", "P", "Ga", "P", "Ga", "As", "Ga", "P", "Ga", "P", "Ga", "P", "In", "As"], "positions_A": [[0.0, 0.0, 1.0], [0.0, 1.413, 3.001], [1.998, 2.826, 3.001], [1.998, 4.238, 1.0], [0.0, 0.0, 5.002], [0.0, 1.413, 7.003], [1.998, 2.826, 7.003], [1.998, 4.238, 5.002], [0.0, 5.651, 1.0], [0.0, 7.064, 3.001], [1.998, 8.476, 3.001], [1.998, 9.889, 1.0], [0.0, 5.651, 5.002], [0.0, 7.064, 7.003], [1.998, 8.476, 7.003], [1.998, 9.889, 5.002], [3.996, 0.0, 1.0], [3.996, 1.413, 3.001], [5.994, 2.826, 3.001], [5.994, 4.238, 1.0], [3.996, 0.0, 5.002], [3.996, 1.413, 7.003], [5.994, 2.826, 7.003], [5.994, 4.238, 5.002], [3.996, 5.651, 1.0], [3.996, 7.064, 3.001], [5.994, 8.476, 3.001], [5.994, 9.889, 1.0], [3.996, 5.651, 5.002], [3.996, 7.064, 7.003], [5.994, 8.476, 7.003], [5.994, 9.889, 5.002]]}, "structure_after_relaxing": {"cell_A": [[7.992, 0.0, 0.0], [0.0, 11.302, 0.0], [0.0, 0.0, 8.0]], "symbols": ["In", "P", "Ga", "P", "In", "P", "Ga", "P", "In", "As", "Ga", "P", "Ga", "As", "In", "P", "In", "P", "Ga", "P", "Ga", "P", "Ga", "As", "Ga", "P", "Ga", "P", "Ga", "P", "In", "As"], "positions_A": [[0.006, 0.04, 1.035], [0.009, 1.637, 2.984], [2.036, 2.879, 3.019], [2.117, 4.134, 1.011], [0.04, 0.092, 4.97], [0.01, 1.586, 7.017], [2.035, 2.874, 6.976], [2.015, 4.234, 4.982], [0.006, 5.52, 1.047], [0.017, 7.128, 3.094], [2.085, 8.475, 3.024], [2.014, 9.823, 1.098], [0.052, 5.568, 4.961], [0.02, 6.952, 6.913], [2.082, 8.478, 6.973], [2.12, 9.939, 4.902], [3.99, 0.064, 1.028], [3.981, 1.524, 3.089], [5.951, 2.84, 2.986], [5.872, 4.135, 1.009], [3.953, 0.113, 4.965], [3.98, 1.477, 6.906], [5.953, 2.835, 7.005], [5.982, 4.244, 4.981], [3.985, 5.573, 1.03], [3.981, 7.004, 2.99], [5.911, 8.424, 2.998], [5.979, 9.818, 1.1], [3.95, 5.628, 4.972], [3.978, 6.831, 7.015], [5.915, 8.422, 7.008], [5.875, 9.939, 4.91]]}}, "superlattice_before_relaxing": {"cell_A": [[7.992, 0.0, 0.0], [0.0, 11.302, 0.0], [0.0, 0.0, 31.948]], "symbols": ["Mg", "S", "Mg", "S", "Mg", "S", "Mg", "S", "Mg", "S", "Mg", "S", "Mg", "S", "Mg", "S", "Mg", "S", "Mg", "S", "Mg", "S", "Mg", "S", "Mg", "S", "Mg", "S", "Mg", "S", "Mg", "S", "Mg", "S", "Mg", "S", "Mg", "S", "Mg", "S", "Mg", "S", "Mg", "S", "Mg", "S", "Mg", "S", "Mg", "S", "Mg", "S", "Mg", "S", "Mg", "S", "Mg", "S", "Mg", "S", "Mg", "S", "Mg", "S", "In", "P", "Ga", "P", "In", "P", "Ga", "P", "In", "As", "Ga", "P", "Ga", "As", "In", "P", "In", "P", "Ga", "P", "Ga", "P", "Ga", "As", "Ga", "P", "Ga", "P", "Ga", "P", "In", "As", "In", "P", "Ga", "P", "In", "P", "Ga", "P", "In", "As", "Ga", "P", "Ga", "As", "In", "P", "In", "P", "Ga", "P", "Ga", "P", "Ga", "As", "Ga", "P", "Ga", "P", "Ga", "P", "In", "As"], "positions_A": [[0.0, 11.301, 0.997], [0.0, 1.414, 2.99], [1.998, 2.824, 2.99], [1.998, 4.239, 0.997], [0.0, 11.301, 4.984], [0.0, 1.414, 6.977], [1.998, 2.824, 6.977], [1.998, 4.239, 4.984], [0.0, 11.301, 8.971], [0.0, 1.414, 10.964], [1.998, 2.824, 10.964], [1.998, 4.239, 8.971], [0.0, 11.301, 12.958], [0.0, 1.414, 14.951], [1.998, 2.824, 14.951], [1.998, 4.239, 12.958], [0.0, 5.65, 0.997], [0.0, 7.065, 2.99], [1.998, 8.475, 2.99], [1.998, 9.89, 0.997], [0.0, 5.65, 4.984], [0.0, 7.065, 6.977], [1.998, 8.475, 6.977], [1.998, 9.89, 4.984], [0.0, 5.65, 8.971], [0.0, 7.065, 10.964], [1.998, 8.475, 10.964], [1.998, 9.89, 8.971], [0.0, 5.65, 12.958], [0.0, 7.065, 14.951], [1.998, 8.475, 14.951], [1.998, 9.89, 12.958], [3.996, 11.301, 0.997], [3.996, 1.414, 2.99], [5.994, 2.824, 2.99], [5.994, 4.239, 0.997], [3.996, 11.301, 4.984], [3.996, 1.414, 6.977], [5.994, 2.824, 6.977], [5.994, 4.239, 4.984], [3.996, 11.301, 8.971], [3.996, 1.414, 10.964], [5.994, 2.824, 10.964], [5.994, 4.239, 8.971], [3.996, 11.301, 12.958], [3.996, 1.414, 14.951], [5.994, 2.824, 14.951], [5.994, 4.239, 12.958], [3.996, 5.65, 0.997], [3.996, 7.065, 2.99], [5.994, 8.475, 2.99], [5.994, 9.89, 0.997], [3.996, 5.65, 4.984], [3.996, 7.065, 6.977], [5.994, 8.475, 6.977], [5.994, 9.89, 4.984], [3.996, 5.65, 8.971], [3.996, 7.065, 10.964], [5.994, 8.475, 10.964], [5.994, 9.89, 8.971], [3.996, 5.65, 12.958], [3.996, 7.065, 14.951], [5.994, 8.475, 14.951], [5.994, 9.89, 12.958], [0.006, 0.04, 16.983], [0.009, 1.637, 18.932], [2.036, 2.879, 18.967], [2.117, 4.134, 16.959], [0.04, 0.092, 20.918], [0.01, 1.586, 22.965], [2.035, 2.874, 22.924], [2.015, 4.234, 20.93], [0.006, 5.52, 16.995], [0.017, 7.128, 19.042], [2.085, 8.475, 18.972], [2.014, 9.823, 17.046], [0.052, 5.568, 20.909], [0.02, 6.952, 22.861], [2.082, 8.478, 22.921], [2.12, 9.939, 20.85], [3.99, 0.064, 16.976], [3.981, 1.524, 19.037], [5.951, 2.84, 18.934], [5.872, 4.135, 16.957], [3.953, 0.113, 20.913], [3.98, 1.477, 22.854], [5.953, 2.835, 22.953], [5.982, 4.244, 20.929], [3.985, 5.573, 16.978], [3.981, 7.004, 18.938], [5.911, 8.424, 18.946], [5.979, 9.818, 17.048], [3.95, 5.628, 20.92], [3.978, 6.831, 22.963], [5.915, 8.422, 22.956], [5.875, 9.939, 20.858], [0.006, 0.04, 24.984], [0.009, 1.637, 26.933], [2.036, 2.879, 26.967], [2.117, 4.134, 24.96], [0.04, 0.092, 28.918], [0.01, 1.586, 30.966], [2.035, 2.874, 30.924], [2.015, 4.234, 28.93], [0.006, 5.52, 24.995], [0.017, 7.128, 27.042], [2.085, 8.475, 26.973], [2.014, 9.823, 25.046], [0.052, 5.568, 28.909], [0.02, 6.952, 30.861], [2.082, 8.478, 30.921], [2.12, 9.939, 28.85], [3.99, 0.064, 24.976], [3.981, 1.524, 27.038], [5.951, 2.84, 26.934], [5.872, 4.135, 24.957], [3.953, 0.113, 28.913], [3.98, 1.477, 30.854], [5.953, 2.835, 30.953], [5.982, 4.244, 28.929], [3.985, 5.573, 24.979], [3.981, 7.004, 26.938], [5.911, 8.424, 26.946], [5.979, 9.818, 25.049], [3.95, 5.628, 28.92], [3.978, 6.831, 30.964], [5.915, 8.422, 30.956], [5.875, 9.939, 28.858]]}, "superlattice_after_relaxing": {"cell_A": [[7.992, 0.0, 0.0], [0.0, 11.302, 0.0], [0.0, 0.0, 31.948]], "symbols": ["Mg", "S", "Mg", "S", "Mg", "S", "Mg", "S", "Mg", "S", "Mg", "S", "Mg", "S", "Mg", "S", "Mg", "S", "Mg", "S", "Mg", "S", "Mg", "S", "Mg", "S", "Mg", "S", "Mg", "S", "Mg", "S", "Mg", "S", "Mg", "S", "Mg", "S", "Mg", "S", "Mg", "S", "Mg", "S", "Mg", "S", "Mg", "S", "Mg", "S", "Mg", "S", "Mg", "S", "Mg", "S", "Mg", "S", "Mg", "S", "Mg", "S", "Mg", "S", "In", "P", "Ga", "P", "In", "P", "Ga", "P", "In", "As", "Ga", "P", "Ga", "As", "In", "P", "In", "P", "Ga", "P", "Ga", "P", "Ga", "As", "Ga", "P", "Ga", "P", "Ga", "P", "In", "As", "In", "P", "Ga", "P", "In", "P", "Ga", "P", "In", "As", "Ga", "P", "Ga", "As", "In", "P", "In", "P", "Ga", "P", "Ga", "P", "Ga", "As", "Ga", "P", "Ga", "P", "Ga", "P", "In", "As"], "positions_A": [[0.0, 11.307, 1.013], [-0.002, 1.314, 3.066], [2.003, 2.685, 2.998], [2.02, 4.068, 0.964], [0.0, 11.166, 5.018], [0.0, 1.303, 6.989], [2.0, 2.711, 6.962], [1.999, 4.135, 4.968], [0.001, 11.182, 8.972], [0.001, 1.292, 10.963], [2.0, 2.699, 10.945], [2.0, 4.12, 8.958], [0.001, 11.175, 12.952], [-0.0, 1.375, 14.892], [2.02, 2.776, 14.952], [2.002, 4.129, 12.92], [0.001, 5.446, 1.1], [-0.003, 6.945, 3.026], [1.997, 8.356, 2.976], [2.006, 9.891, 1.053], [-0.0, 5.537, 5.012], [0.0, 6.951, 6.99], [2.0, 8.352, 6.979], [1.997, 9.757, 4.983], [0.001, 5.523, 8.964], [0.001, 6.955, 10.935], [2.0, 8.358, 10.95], [2.0, 9.775, 8.963], [0.002, 5.513, 12.898], [0.0, 6.976, 14.845], [2.014, 8.356, 14.936], [2.002, 9.769, 12.941], [3.993, 11.319, 0.984], [3.996, 1.306, 3.048], [5.986, 2.689, 3.009], [5.967, 4.064, 0.974], [3.994, 11.163, 5.005], [3.995, 1.299, 6.976], [5.991, 2.71, 6.964], [5.991, 4.137, 4.976], [3.995, 11.184, 8.963], [3.996, 1.293, 10.951], [5.993, 2.697, 10.941], [5.992, 4.121, 8.958], [3.996, 11.17, 12.932], [3.999, 1.341, 14.882], [5.975, 2.783, 14.942], [5.992, 4.132, 12.911], [3.99, 5.516, 0.996], [3.996, 6.947, 2.982], [5.992, 8.361, 2.987], [5.984, 9.885, 1.06], [3.994, 5.546, 4.988], [3.995, 6.943, 6.992], [5.991, 8.351, 6.982], [5.993, 9.76, 4.991], [3.995, 5.533, 8.991], [3.995, 6.946, 10.994], [5.993, 8.355, 10.947], [5.992, 9.776, 8.963], [3.996, 5.523, 12.991], [3.998, 6.904, 15.038], [5.98, 8.36, 14.926], [5.991, 9.77, 12.932], [0.007, 0.002, 17.069], [0.013, 1.756, 18.879], [2.035, 3.029, 18.964], [2.118, 4.28, 16.98], [0.041, 0.237, 20.901], [0.011, 1.711, 22.961], [2.034, 2.998, 22.939], [2.016, 4.345, 20.947], [0.005, 5.644, 17.036], [0.023, 7.274, 19.054], [2.088, 8.623, 18.98], [2.009, 9.81, 16.965], [0.051, 5.681, 20.903], [0.02, 7.073, 22.857], [2.079, 8.605, 22.913], [2.121, 10.084, 20.854], [3.995, 0.011, 17.076], [3.981, 1.648, 19.003], [5.957, 2.981, 18.925], [5.876, 4.284, 16.971], [3.956, 0.258, 20.906], [3.981, 1.606, 22.859], [5.956, 2.959, 22.969], [5.983, 4.35, 20.944], [3.992, 5.675, 17.108], [3.984, 7.155, 18.988], [5.919, 8.565, 18.94], [5.99, 9.81, 16.955], [3.952, 5.743, 20.935], [3.978, 6.962, 22.959], [5.918, 8.552, 22.944], [5.878, 10.08, 20.852], [0.005, 0.165, 24.979], [0.006, 1.765, 26.926], [2.032, 3.01, 26.967], [2.115, 4.266, 24.964], [0.036, 0.225, 28.913], [0.015, 1.614, 31.019], [2.007, 2.889, 30.816], [2.01, 4.371, 28.927], [0.005, 5.655, 25.008], [0.016, 7.248, 27.072], [2.082, 8.598, 26.965], [2.01, 9.946, 25.041], [0.049, 5.726, 28.98], [0.028, 6.983, 31.034], [2.046, 8.538, 30.826], [2.113, 10.078, 28.832], [3.99, 0.184, 24.978], [3.979, 1.649, 27.039], [5.95, 2.972, 26.939], [5.872, 4.266, 24.964], [3.95, 0.254, 28.931], [3.972, 1.54, 30.911], [5.978, 2.834, 30.853], [5.983, 4.378, 28.938], [3.984, 5.702, 24.968], [3.981, 7.13, 26.912], [5.913, 8.549, 26.94], [5.981, 9.941, 25.043], [3.949, 5.776, 28.896], [3.967, 6.961, 30.916], [5.946, 8.465, 30.868], [5.877, 10.073, 28.85]]}, "run_times": ["r²SCAN+rVV10 relaxation of a strained layer in VASP, 2 runs (4 to 32 atoms): 64 to 1,331 s each on 16 vCPUs (AMD EPYC, Intel Xeon).", "r²SCAN and HSE06 levels of a strained layer in VASP, 2 runs (4 to 32 atoms): 69 to 1,165 s each on 16 vCPUs (AMD EPYC, Intel Xeon).", "r²SCAN levels of a strained layer, without and with spin–orbit coupling, in VASP, 2 runs (4 to 32 atoms): 46 to 572 s each on 16 vCPUs (AMD EPYC).", "r²SCAN relaxation of the superlattice in VASP (128 atoms): 2,408 s on 60 vCPUs (AMD EPYC)."]}